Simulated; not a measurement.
{"material": "R-3m PdCoO₂(0001) on P6/mmm LaCu₂(0001)", "family": "joints between two conductors", "design": {"substrate": "LaCu2", "film": "PdCoO2", "fit": 1}, "method": "One abrupt interface between two stoichiometric slabs in vacuum, at 0 K, with the film strained to the substrate. Indices are on the axes of each space group's standard setting. Each crystal was relaxed beforehand in r²SCAN+rVV10 in VASP. The learned potential PET-MAD ranked its faces and endings, and with D3 chose the arrangement, and but for magnetic metals and some other magnets set the film's thinning and inner displacements and each slab's far face, which DFT holds as they are. r²SCAN+rVV10 in our DFT code (PAW, 480 eV, dipole correction) relaxed up to 6 Å on each side of the interface, and the same atoms of each slab alone, for up to three pairs of endings. The values are those of the pair with the highest work of separation less the cost of its two cuts, which is the potential's less what the bare slabs gain in DFT.", "check_against_measurements": {"summary": "The works were compared with published values for 30 pairs. The 6 pairs of solid elements, whose values rest on estimated surface energies, were 0.27 J/m² off (root mean square), but the 24 of a metal on a carbide, nitride or boride, mostly measured as liquid drops and then raised by 28% (the median by which the solid metals' calculated surface energies exceed their liquids' measured surface tensions), were 1.3 J/m² too high on average, and their differences hardly beat predicting none (1.15 against 1.26 J/m²). The work functions of 41 faces, nearly all of elements, were 0.31 eV off, and 0.11 eV too low on average. Works between other compounds, and the distance, are unchecked. About a fifth of the library was added after this comparison: most of its magnets, ordered alloys and semimetals, every crystal of over 24 atoms, and those with Pr, Nd or a noble gas.", "properties": {"work of separation": {"bar": "missed, with an error in a change of 1.18 J/m², against a bar of 0.45 and 1.44 for predicting no change", "least_change_taken_as_resolved": "1.45 J/m²"}, "contact potential": {"bar": "missed, with an error in a change of 0.41 eV, against a bar of 0.30 and 0.82 for predicting no change", "least_change_taken_as_resolved": "0.45 eV"}}}, "warnings": ["Nothing tests how far the two crystals would react in time, or whether this interface could be grown. Other faces, endings or oxygen contents can give very different values."], "substrate": {"formula": "LaCu2", "space_group": "P6/mmm", "lattice_lengths_A": [4.283, 4.283, 3.848], "face": "(0001)", "cells_in_the_ending": 1, "outer_planes_before_relaxing": "La, Cu₂ at 1.9 Å", "on_the_relaxed_bare_face": "each element's outermost atom lies at a depth of 0.0 Å for La and 1.7 Å for Cu", "bare_work_function_eV": 2.75}, "film": {"formula": "PdCoO2", "space_group": "R-3m", "lattice_lengths_A": [2.817, 2.817, 17.74], "face": "(0001)", "cells_in_the_ending": 1, "outer_planes_before_relaxing": "O, Co at 1.0 Å, O at 1.9 Å", "on_the_relaxed_bare_face": "each element's outermost atom lies at a depth of 0.0 Å for O, 0.9 Å for Co and 3.9 Å for Pd", "note": "The lattice lengths are the unstrained crystal's, and the bare levels the strained film's.", "bare_work_function_eV": 7.87}, "fit": "7 cells of PdCoO₂(0001) on 3 of LaCu₂(0001), with [5-4-10] along [1-100], in 47.7 Å² and 83 atoms; the film is strained by −0.5% and −0.5% in the plane and +0.4% along its normal", "values": {"work_of_separation_J_per_m2": 5.07, "shortest_distance_across_A": 2.22, "contact_potential_eV": 5.13}, "standard_errors": {}, "definitions": {"work_of_separation_J_per_m2": "The energy to part the interface into two relaxed slabs, with the film still strained.", "shortest_distance_across_A": "The shortest distance between an atom of the substrate and one of the film.", "contact_potential_eV": "The film's work function less the substrate's, on the bare faces that join."}, "search": ["the learned potential PET-MAD, with D3's dispersion, relaxed 32 placings of 4 pairs of endings, and has a work of separation of 5.05 J/m² for this one", "LaCu₂ ends, before relaxing and in one cell of its face, in La, Cu₂ at 1.9 Å", "PdCoO₂ ends, before relaxing and in one cell of its face, in O, Co at 1.0 Å, O at 1.9 Å"], "other_endings": ["in the same DFT with LaCu₂ ending in Cu₂, La at 1.9 Å and PdCoO₂ ending in Pd, O at 2.0 Å, Co at 3.0 Å, which ranks 1.01 J/m² behind: contact potential +0.23 eV and work of separation 4.03 J/m², with a bare work function of 4.33 eV for LaCu₂, a bare work function of 4.56 eV for PdCoO₂ and Pd–Cu nearest across (its joined cell's furthest atom, of Pd, moved 0.86 Å; less sure, for the start of a reaction or of mixing)", "in the same DFT with PdCoO₂ ending in Pd, O at 2.0 Å, Co at 3.0 Å, which ranks 1.02 J/m² behind: contact potential +1.81 eV and work of separation 4.02 J/m², with a bare work function of 4.56 eV for PdCoO₂ and Pd–La nearest across (its joined cell's furthest atom, of Pd, moved 0.24 Å)"], "bonding": "shortest distance across 2.22 Å (O–La, the film's atom first); contacts within 1.17 times their covalent radii and 0.7 Å of both atoms' shortest: O–La 18.9 per nm² at 2.22–2.92 Å, Co–La 2.1 per nm² at 2.95 Å", "structure": {"cell_A": [[0.0, 7.419, 0.0], [-6.425, -3.709, 0.0], [0.0, 0.0, 34.56]], "symbols": "Cu Cu La Cu Cu La Cu Cu La Cu Cu La Cu Cu La Cu Cu La Cu Cu La Cu Cu La Cu Cu La Pd O Co O Pd O Co O Pd O Co O Pd O Co O Pd O Co O Pd O Co O Pd O Co O Pd O Co O Pd O Co O Pd O Co O Pd O Co O Pd O Co O Pd O Co O Pd O Co O", "substrate_atoms": 27, "positions_from_the_learned_potential_A": [[-4.28, 2.48, 6.71], [-2.14, 1.25, 6.72], [-4.28, 0.0, 8.47], [-4.28, 2.48, 10.4], [-2.14, 1.24, 10.39], [-4.27, -0.01, 12.27], [-4.25, 2.45, 14.11], [-2.14, 1.2, 14.21], [-4.63, -0.05, 16.1], [-6.42, -1.23, 6.71], [-4.28, -2.46, 6.72], [-6.42, -3.7, 8.47], [-0.0, 2.48, 10.4], [-4.28, -2.47, 10.39], [-0.01, -0.0, 12.28], [-0.03, 2.45, 14.09], [-4.25, 4.95, 14.11], [-6.08, 3.77, 16.17], [-2.14, -1.23, 6.71], [-6.42, 1.25, 6.72], [-2.14, 3.71, 8.47], [-2.14, -1.23, 10.4], [-6.42, 1.24, 10.39], [-2.14, 3.7, 12.27], [-2.13, -1.21, 14.21], [-0.02, 4.98, 14.09], [-2.09, 3.71, 16.13], [-0.51, 1.26, 27.85], [-0.52, 1.25, 25.78], [-3.58, 0.19, 24.84], [-2.05, 0.72, 23.87], [-2.05, 0.73, 21.9], [-2.05, 0.74, 19.91], [-3.27, 1.8, 18.94], [-3.53, 0.2, 17.99], [-2.35, -0.86, 27.85], [-2.36, -0.87, 25.78], [-5.42, -1.93, 24.84], [-3.89, -1.4, 23.87], [-3.89, -1.4, 21.89], [-3.91, -1.4, 19.9], [-5.12, -0.34, 18.95], [-5.41, -1.92, 17.8], [-6.02, 2.32, 27.85], [-6.03, 2.31, 25.78], [-2.67, 4.96, 24.84], [-1.14, 5.49, 23.87], [-1.13, 5.49, 21.89], [-1.11, 5.49, 19.89], [-2.36, -0.87, 18.98], [-2.67, 5.01, 17.93], [-4.18, 4.44, 27.85], [-4.2, 4.43, 25.78], [-0.83, -0.34, 24.84], [-5.72, 3.9, 23.87], [-5.72, 3.9, 21.88], [-5.72, 3.89, 19.86], [-0.53, 1.26, 18.94], [-0.89, -0.35, 17.96], [-1.43, 3.91, 27.85], [-1.44, 3.9, 25.78], [-4.5, 2.84, 24.84], [-2.97, 3.37, 23.87], [-2.97, 3.38, 21.89], [-2.97, 3.39, 19.88], [-4.2, 4.44, 18.91], [-4.47, 2.85, 17.8], [-5.1, -0.33, 27.85], [-5.11, -0.34, 25.78], [-1.75, 2.31, 24.84], [-0.22, 2.84, 23.87], [-0.22, 2.84, 21.89], [-0.21, 2.84, 19.88], [-1.43, 3.91, 18.96], [-1.75, 2.3, 17.92], [-3.27, 1.79, 27.85], [-3.28, 1.78, 25.78], [-6.34, 0.72, 24.84], [-4.81, 1.25, 23.87], [-4.81, 1.25, 21.88], [-4.81, 1.26, 19.87], [-6.03, 2.3, 18.91], [-6.34, 0.7, 17.81]], "relaxed_positions_A": [[-4.28, 2.48, 6.71], [-2.14, 1.25, 6.72], [-4.28, 0.0, 8.47], [-4.28, 2.48, 10.4], [-2.14, 1.24, 10.39], [-4.28, 0.0, 12.23], [-4.27, 2.47, 14.11], [-2.16, 1.22, 14.21], [-4.57, 0.01, 16.1], [-6.42, -1.23, 6.71], [-4.28, -2.46, 6.72], [-6.42, -3.7, 8.47], [-0.0, 2.48, 10.4], [-4.28, -2.47, 10.39], [-0.01, 0.01, 12.24], [-0.04, 2.48, 14.09], [-4.25, 4.97, 14.1], [-6.14, 3.82, 16.19], [-2.14, -1.23, 6.71], [-6.42, 1.25, 6.72], [-2.14, 3.71, 8.47], [-2.14, -1.23, 10.4], [-6.42, 1.24, 10.39], [-2.15, 3.72, 12.23], [-2.14, -1.19, 14.22], [-0.03, 5.0, 14.11], [-2.13, 3.7, 16.15], [-0.51, 1.26, 27.92], [-0.52, 1.25, 25.85], [-3.58, 0.19, 24.91], [-2.05, 0.72, 23.95], [-2.05, 0.73, 21.96], [-2.04, 0.74, 19.97], [-3.27, 1.79, 18.99], [-3.54, 0.18, 18.05], [-2.34, -0.86, 27.92], [-2.35, -0.87, 25.85], [-5.41, -1.93, 24.91], [-3.88, -1.4, 23.95], [-3.89, -1.41, 21.96], [-3.9, -1.42, 19.96], [-5.11, -0.35, 19.01], [-5.41, -1.92, 17.89], [-6.01, 2.32, 27.92], [-6.03, 2.31, 25.85], [-2.66, 4.96, 24.91], [-1.13, 5.49, 23.95], [-1.12, 5.48, 21.96], [-1.1, 5.47, 19.96], [-2.35, -0.88, 19.04], [-2.65, 4.99, 18.0], [-4.18, 4.44, 27.92], [-4.19, 4.43, 25.85], [-0.83, -0.34, 24.91], [-5.72, 3.9, 23.95], [-5.72, 3.89, 21.95], [-5.71, 3.89, 19.93], [-0.52, 1.25, 19.0], [-0.87, -0.36, 18.03], [-1.42, 3.91, 27.92], [-1.44, 3.9, 25.85], [-4.5, 2.84, 24.91], [-2.97, 3.37, 23.95], [-2.97, 3.37, 21.95], [-2.97, 3.38, 19.94], [-4.19, 4.43, 18.97], [-4.49, 2.84, 17.88], [-5.1, -0.33, 27.92], [-5.11, -0.34, 25.85], [-1.74, 2.31, 24.91], [-0.21, 2.84, 23.95], [-0.21, 2.83, 21.96], [-0.21, 2.83, 19.95], [-1.42, 3.9, 19.01], [-1.73, 2.3, 17.98], [-3.26, 1.79, 27.92], [-3.27, 1.78, 25.85], [-6.33, 0.72, 24.91], [-4.8, 1.25, 23.95], [-4.8, 1.25, 21.95], [-4.8, 1.25, 19.94], [-6.02, 2.29, 18.97], [-6.32, 0.69, 17.9]], "largest_force_eV_per_A": 0.023}, "run_times": ["structure search with the learned potential PET-MAD and D3 (83 atoms): 152 s on 16 vCPUs (AMD EPYC).", "r²SCAN+rVV10 relaxation of a slab in our DFT code, 4 runs (56 to 83 atoms): 114 to 525 s each on 16 vCPUs (AMD EPYC, Intel Xeon).", "r²SCAN+rVV10 single point of a slab in our DFT code, 4 runs (56 to 83 atoms): 102 to 483 s each on 16 vCPUs (AMD EPYC, Intel Xeon).", "r²SCAN+rVV10 relaxation of a slab in our DFT code, 3 runs (27 to 83 atoms): 99 to 938 s each on 16 vCPUs (AMD EPYC, Intel Xeon).", "r²SCAN+rVV10 single point of a slab in our DFT code, 3 runs (27 to 83 atoms): 110 to 1,209 s each on 16 vCPUs (AMD EPYC, Intel Xeon)."]}